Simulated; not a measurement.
{"material": "CdS₀.₅₆₂₅Te₀.₄₃₇₅/Al₀.₃₇₅Ga₀.₆₂₅Sb on GaSb(110)", "family": "junctions between semiconductors of different families", "design": {"substrate": "GaSb", "face": "110", "first": "CdS0.5625Te0.4375", "second": "Al0.375Ga0.625Sb"}, "junction": "CdS₀.₅₆₂₅Te₀.₄₃₇₅/Al₀.₃₇₅Ga₀.₆₂₅Sb on GaSb(110)", "substrate": "GaSb", "face": "110", "method": "VASP. Each layer is strained to the substrate's lattice and relaxed in r²SCAN+rVV10. Its band edges are HSE06's, plus the shift that spin–orbit coupling gives the valence edge in r²SCAN. A superlattice of the two, relaxed in r²SCAN, lines them up. An alloy's conduction edge is the centre of its lowest unfolded valley. Its valence edge comes from the centre of its cell's three top levels, split again by the standard three-band formula, with its parents' calculated splitting under this strain and the cell's own strength of spin–orbit coupling.", "check_against_measurements": {"summary": "Against 14 measured junctions between families, the barrier for holes missed by 0.38 eV on average and by up to 0.75. Ten have germanium or its tin alloy as one side, six of them from one laboratory, and all ten steps came out too large in size. Only two join a III–V to a II–VI, and both came out about 0.2 eV too small. The other two, with silicon and copper chloride, came out 0.6 eV too small, and silicon-rich layers were left out of these rules after that was seen. Ten were measured on (001), where the offset depends on the interface's make-up, and all were calculated on (110). Barriers for electrons missed by 0.34 on average, their changes were no better than predicting none, and the gaps weren't scored.", "properties": {"barrier for holes": {"bar": "missed, with values 0.38 eV off on average against a bar of 0.34, though its error in a change is 0.17 where predicting no change has 0.49", "least_change_taken_as_resolved": "0.65 eV"}}, "failed": {"barrier for electrons": "an error in a change of 0.34 eV, against a bar of 0.17 and 0.33 for predicting no change"}}, "limits": "The atoms are at rest and the interfaces abrupt. Each layer is taken as coherent and uniform, whether or not it could be grown so. This method's gaps are mostly too small, by up to about 0.3 eV in cubic III–V compounds, 0.5 in cubic II–VI ones and 0.9 in ZnO, so it can close a narrow gap that is really open. Real interfaces between families mix and dope each other, which is left out. Against the centre of the top levels in cells of 256 atoms, in r²SCAN without spin–orbit coupling, an alloy's valence edge was mostly within 0.04 eV, but up to 0.12 too low in alloys of very unlike anions, whose highest, partly localised level lay up to 0.18 above it. The small cell also mixes the valleys, so the conduction edge can lie 0.3 eV above the cell's lowest level, and is then uncertain by about 0.1.", "definition": "A barrier is the step in energy that a carrier meets in passing from the first layer into the second, as the mean of the superlattice's two interfaces. For electrons it is the second layer's conduction edge less the first's, and for holes the first layer's valence edge less the second's.", "barriers_eV": {"HSE06": {"electrons": 0.814, "holes": -1.032}, "HSE06 with spin–orbit coupling": {"electrons": 0.814, "holes": -1.083}}, "alignment_as_calculated": "of type II, with electrons in the first layer and holes in the second, whose edges lie 0.23 eV apart (within the method's error of touching)", "first_layer": {"material": "CdS0.5625Te0.4375", "cell": "one special quasirandom structure of 32 atoms", "unstrained_a_by_Vegards_law_A": 6.154, "mean_strain_in_plane_percent": -0.73, "strain_along_growth_axis_percent": 0.6, "mean_tensile_stress_in_plane_GPa": -0.4, "mean_bond_lengths_A": {"Cd–S": 2.56, "Cd–Te": 2.798}, "band_gap_eV": {"HSE06": 1.476, "HSE06 with spin–orbit coupling": 1.317}, "HSE06_valleys_above_conduction_edge_eV": {"Γ": [0.0], "L": [1.62, 1.62, 1.52, 1.52], "X": [2.08, 2.07, 1.94], "Δ": [2.18, 2.17, 2.07]}, "splitting_of_top_two_valence_bands_from_its_parents_under_this_strain_eV": 0.041, "small_cells_own_highest_level_above_the_valence_edge_eV": 0.13, "structure_before_relaxing": {"cell_A": [[8.639, 0.0, 0.0], [0.0, 12.218, 0.0], [0.0, 0.0, 8.741]], "symbols": ["Cd", "S", "Cd", "S", "Cd", "Te", "Cd", "S", "Cd", "S", "Cd", "S", "Cd", "Te", "Cd", "Te", "Cd", "S", "Cd", "S", "Cd", "S", "Cd", "Te", "Cd", "S", "Cd", "Te", "Cd", "Te", "Cd", "Te"], "positions_A": [[0.0, 0.0, 1.093], [0.0, 1.527, 3.278], [2.16, 3.054, 3.278], [2.16, 4.582, 1.093], [0.0, 0.0, 5.463], [0.0, 1.527, 7.649], [2.16, 3.054, 7.649], [2.16, 4.582, 5.463], [0.0, 6.109, 1.093], [0.0, 7.636, 3.278], [2.16, 9.164, 3.278], [2.16, 10.691, 1.093], [0.0, 6.109, 5.463], [0.0, 7.636, 7.649], [2.16, 9.164, 7.649], [2.16, 10.691, 5.463], [4.32, 0.0, 1.093], [4.32, 1.527, 3.278], [6.48, 3.054, 3.278], [6.48, 4.582, 1.093], [4.32, 0.0, 5.463], [4.32, 1.527, 7.649], [6.48, 3.054, 7.649], [6.48, 4.582, 5.463], [4.32, 6.109, 1.093], [4.32, 7.636, 3.278], [6.48, 9.164, 3.278], [6.48, 10.691, 1.093], [4.32, 6.109, 5.463], [4.32, 7.636, 7.649], [6.48, 9.164, 7.649], [6.48, 10.691, 5.463]]}, "structure_after_relaxing": {"cell_A": [[8.639, 0.0, 0.0], [0.0, 12.218, 0.0], [0.0, 0.0, 8.755]], "symbols": ["Cd", "S", "Cd", "S", "Cd", "Te", "Cd", "S", "Cd", "S", "Cd", "S", "Cd", "Te", "Cd", "Te", "Cd", "S", "Cd", "S", "Cd", "S", "Cd", "Te", "Cd", "S", "Cd", "Te", "Cd", "Te", "Cd", "Te"], "positions_A": [[0.164, 0.001, 1.26], [0.058, 1.636, 3.209], [2.176, 3.072, 3.274], [2.184, 4.524, 1.168], [0.003, 0.201, 5.295], [0.045, 1.606, 7.716], [2.281, 3.288, 7.664], [2.187, 4.509, 5.395], [0.005, 5.885, 1.236], [0.058, 7.528, 3.216], [2.169, 9.026, 3.134], [2.211, 10.732, 1.214], [0.168, 6.067, 5.312], [0.068, 7.515, 7.708], [2.157, 9.37, 7.845], [2.193, 10.714, 5.397], [4.169, 0.163, 1.105], [4.263, 1.602, 3.232], [6.468, 2.883, 3.137], [6.458, 4.53, 1.191], [4.299, 0.345, 5.479], [4.248, 1.627, 7.722], [6.328, 3.108, 7.839], [6.461, 4.521, 5.41], [4.318, 5.927, 1.255], [4.265, 7.546, 3.216], [6.477, 8.839, 3.266], [6.446, 10.731, 1.185], [4.16, 6.111, 5.299], [4.259, 7.527, 7.708], [6.492, 9.182, 7.642], [6.432, 10.736, 5.355]]}}, "second_layer": {"material": "Al0.375Ga0.625Sb", "cell": "one special quasirandom structure of 32 atoms", "unstrained_a_by_Vegards_law_A": 6.13, "mean_strain_in_plane_percent": -0.34, "strain_along_growth_axis_percent": 0.25, "mean_tensile_stress_in_plane_GPa": -0.5, "mean_bond_lengths_A": {"Al–Sb": 2.659, "Ga–Sb": 2.645}, "band_gap_eV": {"HSE06": 1.258, "HSE06 with spin–orbit coupling": 1.047}, "HSE06_valleys_above_conduction_edge_eV": {"L": [0.06, 0.06, 0.0, 0.0], "Γ": [0.01], "Δ": [0.21, 0.21, 0.19], "X": [0.31, 0.31, 0.28]}, "splitting_of_top_two_valence_bands_from_its_parents_under_this_strain_eV": 0.029, "small_cells_own_highest_level_above_the_valence_edge_eV": -0.002, "structure_before_relaxing": {"cell_A": [[8.639, 0.0, 0.0], [0.0, 12.218, 0.0], [0.0, 0.0, 8.687]], "symbols": ["Al", "Sb", "Al", "Sb", "Ga", "Sb", "Al", "Sb", "Al", "Sb", "Ga", "Sb", "Al", "Sb", "Ga", "Sb", "Ga", "Sb", "Ga", "Sb", "Ga", "Sb", "Ga", "Sb", "Al", "Sb", "Ga", "Sb", "Ga", "Sb", "Ga", "Sb"], "positions_A": [[0.0, 0.0, 1.086], [0.0, 1.527, 3.258], [2.16, 3.054, 3.258], [2.16, 4.582, 1.086], [0.0, 0.0, 5.429], [0.0, 1.527, 7.601], [2.16, 3.054, 7.601], [2.16, 4.582, 5.429], [0.0, 6.109, 1.086], [0.0, 7.636, 3.258], [2.16, 9.164, 3.258], [2.16, 10.691, 1.086], [0.0, 6.109, 5.429], [0.0, 7.636, 7.601], [2.16, 9.164, 7.601], [2.16, 10.691, 5.429], [4.32, 0.0, 1.086], [4.32, 1.527, 3.258], [6.48, 3.054, 3.258], [6.48, 4.582, 1.086], [4.32, 0.0, 5.429], [4.32, 1.527, 7.601], [6.48, 3.054, 7.601], [6.48, 4.582, 5.429], [4.32, 6.109, 1.086], [4.32, 7.636, 3.258], [6.48, 9.164, 3.258], [6.48, 10.691, 1.086], [4.32, 6.109, 5.429], [4.32, 7.636, 7.601], [6.48, 9.164, 7.601], [6.48, 10.691, 5.429]]}, "structure_after_relaxing": {"cell_A": [[8.639, 0.0, 0.0], [0.0, 12.218, 0.0], [0.0, 0.0, 8.691]], "symbols": ["Al", "Sb", "Al", "Sb", "Ga", "Sb", "Al", "Sb", "Al", "Sb", "Ga", "Sb", "Al", "Sb", "Ga", "Sb", "Ga", "Sb", "Ga", "Sb", "Ga", "Sb", "Ga", "Sb", "Al", "Sb", "Ga", "Sb", "Ga", "Sb", "Ga", "Sb"], "positions_A": [[-0.007, -0.005, 1.086], [-0.009, 1.519, 3.27], [2.164, 3.051, 3.264], [2.16, 4.579, 1.086], [-0.006, -0.006, 5.433], [-0.009, 1.52, 7.594], [2.164, 3.051, 7.599], [2.171, 4.591, 5.432], [-0.004, 6.12, 1.085], [-0.002, 7.655, 3.258], [2.165, 9.175, 3.263], [2.17, 10.684, 1.086], [-0.002, 6.123, 5.43], [-0.002, 7.655, 7.603], [2.165, 9.175, 7.598], [2.161, 10.695, 5.431], [4.326, -0.008, 1.089], [4.328, 1.508, 3.262], [6.474, 3.047, 3.263], [6.479, 4.564, 1.086], [4.326, -0.007, 5.434], [4.328, 1.508, 7.606], [6.474, 3.047, 7.598], [6.47, 4.575, 5.431], [4.323, 6.117, 1.086], [4.322, 7.643, 3.27], [6.474, 9.174, 3.263], [6.469, 10.676, 1.086], [4.325, 6.12, 5.433], [4.322, 7.644, 7.594], [6.474, 9.174, 7.598], [6.479, 10.688, 5.431]]}}, "superlattice_before_relaxing": {"cell_A": [[8.639, 0.0, 0.0], [0.0, 12.218, 0.0], [0.0, 0.0, 34.891]], "symbols": ["Cd", "S", "Cd", "S", "Cd", "Te", "Cd", "S", "Cd", "S", "Cd", "S", "Cd", "Te", "Cd", "Te", "Cd", "S", "Cd", "S", "Cd", "S", "Cd", "Te", "Cd", "S", "Cd", "Te", "Cd", "Te", "Cd", "Te", "Cd", "S", "Cd", "S", "Cd", "Te", "Cd", "S", "Cd", "S", "Cd", "S", "Cd", "Te", "Cd", "Te", "Cd", "S", "Cd", "S", "Cd", "S", "Cd", "Te", "Cd", "S", "Cd", "Te", "Cd", "Te", "Cd", "Te", "Al", "Sb", "Al", "Sb", "Ga", "Sb", "Al", "Sb", "Al", "Sb", "Ga", "Sb", "Al", "Sb", "Ga", "Sb", "Ga", "Sb", "Ga", "Sb", "Ga", "Sb", "Ga", "Sb", "Al", "Sb", "Ga", "Sb", "Ga", "Sb", "Ga", "Sb", "Al", "Sb", "Al", "Sb", "Ga", "Sb", "Al", "Sb", "Al", "Sb", "Ga", "Sb", "Al", "Sb", "Ga", "Sb", "Ga", "Sb", "Ga", "Sb", "Ga", "Sb", "Ga", "Sb", "Al", "Sb", "Ga", "Sb", "Ga", "Sb", "Ga", "Sb"], "positions_A": [[0.164, 0.001, 1.26], [0.058, 1.636, 3.209], [2.176, 3.072, 3.274], [2.184, 4.524, 1.168], [0.003, 0.201, 5.295], [0.045, 1.606, 7.716], [2.281, 3.288, 7.664], [2.187, 4.509, 5.395], [0.005, 5.885, 1.236], [0.058, 7.528, 3.216], [2.169, 9.026, 3.134], [2.211, 10.732, 1.214], [0.168, 6.067, 5.312], [0.068, 7.515, 7.708], [2.157, 9.37, 7.845], [2.193, 10.714, 5.397], [4.169, 0.163, 1.105], [4.263, 1.602, 3.232], [6.468, 2.883, 3.137], [6.458, 4.53, 1.191], [4.299, 0.345, 5.479], [4.248, 1.627, 7.722], [6.328, 3.108, 7.839], [6.461, 4.521, 5.41], [4.318, 5.927, 1.255], [4.265, 7.546, 3.216], [6.477, 8.839, 3.266], [6.446, 10.731, 1.185], [4.16, 6.111, 5.299], [4.259, 7.527, 7.708], [6.492, 9.182, 7.642], [6.432, 10.736, 5.355], [0.164, 0.001, 10.015], [0.058, 1.636, 11.964], [2.176, 3.072, 12.029], [2.184, 4.524, 9.923], [0.003, 0.201, 14.05], [0.045, 1.606, 16.471], [2.281, 3.288, 16.419], [2.187, 4.509, 14.15], [0.005, 5.885, 9.991], [0.058, 7.528, 11.971], [2.169, 9.026, 11.889], [2.211, 10.732, 9.969], [0.168, 6.067, 14.067], [0.068, 7.515, 16.463], [2.157, 9.37, 16.6], [2.193, 10.714, 14.152], [4.169, 0.163, 9.86], [4.263, 1.602, 11.987], [6.468, 2.883, 11.892], [6.458, 4.53, 9.946], [4.299, 0.345, 14.234], [4.248, 1.627, 16.477], [6.328, 3.108, 16.594], [6.461, 4.521, 14.165], [4.318, 5.927, 10.01], [4.265, 7.546, 11.971], [6.477, 8.839, 12.021], [6.446, 10.731, 9.94], [4.16, 6.111, 14.054], [4.259, 7.527, 16.463], [6.492, 9.182, 16.397], [6.432, 10.736, 14.11], [8.633, 12.213, 18.597], [8.63, 1.519, 20.781], [2.164, 3.051, 20.774], [2.16, 4.579, 18.596], [8.634, 12.212, 22.943], [8.63, 1.52, 25.104], [2.164, 3.051, 25.109], [2.171, 4.591, 22.942], [8.636, 6.12, 18.595], [8.637, 7.655, 20.768], [2.165, 9.175, 20.773], [2.17, 10.684, 18.596], [8.637, 6.123, 22.941], [8.637, 7.655, 25.113], [2.165, 9.175, 25.109], [2.161, 10.695, 22.941], [4.326, 12.21, 18.599], [4.328, 1.508, 20.772], [6.474, 3.047, 20.774], [6.479, 4.564, 18.596], [4.326, 12.211, 22.944], [4.328, 1.508, 25.116], [6.474, 3.047, 25.108], [6.47, 4.575, 22.941], [4.323, 6.117, 18.596], [4.322, 7.643, 20.78], [6.474, 9.174, 20.773], [6.469, 10.676, 18.596], [4.325, 6.12, 22.943], [4.322, 7.644, 25.104], [6.474, 9.174, 25.108], [6.479, 10.688, 22.941], [8.633, 12.213, 27.287], [8.63, 1.519, 29.471], [2.164, 3.051, 29.465], [2.16, 4.579, 27.287], [8.634, 12.212, 31.633], [8.63, 1.52, 33.794], [2.164, 3.051, 33.8], [2.171, 4.591, 31.632], [8.636, 6.12, 27.286], [8.637, 7.655, 29.459], [2.165, 9.175, 29.464], [2.17, 10.684, 27.286], [8.637, 6.123, 31.631], [8.637, 7.655, 33.803], [2.165, 9.175, 33.799], [2.161, 10.695, 31.632], [4.326, 12.21, 27.289], [4.328, 1.508, 29.462], [6.474, 3.047, 29.464], [6.479, 4.564, 27.286], [4.326, 12.211, 31.635], [4.328, 1.508, 33.806], [6.474, 3.047, 33.799], [6.47, 4.575, 31.631], [4.323, 6.117, 27.287], [4.322, 7.643, 29.47], [6.474, 9.174, 29.464], [6.469, 10.676, 27.286], [4.325, 6.12, 31.633], [4.322, 7.644, 33.795], [6.474, 9.174, 33.799], [6.479, 10.688, 31.632]]}, "superlattice_after_relaxing": {"cell_A": [[8.639, 0.0, 0.0], [0.0, 12.218, 0.0], [0.0, 0.0, 34.891]], "symbols": ["Cd", "S", "Cd", "S", "Cd", "Te", "Cd", "S", "Cd", "S", "Cd", "S", "Cd", "Te", "Cd", "Te", "Cd", "S", "Cd", "S", "Cd", "S", "Cd", "Te", "Cd", "S", "Cd", "Te", "Cd", "Te", "Cd", "Te", "Cd", "S", "Cd", "S", "Cd", "Te", "Cd", "S", "Cd", "S", "Cd", "S", "Cd", "Te", "Cd", "Te", "Cd", "S", "Cd", "S", "Cd", "S", "Cd", "Te", "Cd", "S", "Cd", "Te", "Cd", "Te", "Cd", "Te", "Al", "Sb", "Al", "Sb", "Ga", "Sb", "Al", "Sb", "Al", "Sb", "Ga", "Sb", "Al", "Sb", "Ga", "Sb", "Ga", "Sb", "Ga", "Sb", "Ga", "Sb", "Ga", "Sb", "Al", "Sb", "Ga", "Sb", "Ga", "Sb", "Ga", "Sb", "Al", "Sb", "Al", "Sb", "Ga", "Sb", "Al", "Sb", "Al", "Sb", "Ga", "Sb", "Al", "Sb", "Ga", "Sb", "Ga", "Sb", "Ga", "Sb", "Ga", "Sb", "Ga", "Sb", "Al", "Sb", "Ga", "Sb", "Ga", "Sb", "Ga", "Sb"], "positions_A": [[0.167, -0.089, 1.069], [0.058, 1.449, 3.13], [2.169, 2.889, 3.188], [2.159, 4.426, 1.064], [0.004, 0.01, 5.216], [0.047, 1.394, 7.65], [2.276, 3.082, 7.597], [2.193, 4.305, 5.326], [-0.024, 5.917, 1.033], [0.065, 7.312, 3.202], [2.163, 8.807, 3.022], [2.165, 10.477, 1.045], [0.168, 5.847, 5.285], [0.065, 7.327, 7.655], [2.158, 9.182, 7.717], [2.203, 10.528, 5.267], [4.16, -0.081, 1.157], [4.266, 1.43, 3.24], [6.472, 2.714, 2.986], [6.484, 4.392, 1.017], [4.301, 0.168, 5.474], [4.253, 1.435, 7.705], [6.341, 2.913, 7.739], [6.462, 4.309, 5.299], [4.348, 5.898, 1.003], [4.258, 7.318, 3.147], [6.479, 8.596, 3.209], [6.481, 10.519, 1.142], [4.167, 5.907, 5.243], [4.267, 7.339, 7.641], [6.495, 9.005, 7.553], [6.426, 10.55, 5.26], [0.163, -0.199, 9.962], [0.058, 1.437, 11.915], [2.18, 2.879, 11.948], [2.184, 4.334, 9.849], [-0.007, -0.029, 13.988], [0.026, 1.448, 16.407], [2.323, 3.123, 16.389], [2.191, 4.305, 14.084], [0.002, 5.694, 9.935], [0.059, 7.31, 11.938], [2.169, 8.809, 11.773], [2.208, 10.524, 9.86], [0.152, 5.832, 14.034], [0.015, 7.448, 16.365], [2.152, 9.265, 16.512], [2.2, 10.519, 14.012], [4.175, -0.048, 9.83], [4.264, 1.403, 11.95], [6.467, 2.686, 11.795], [6.459, 4.332, 9.853], [4.313, 0.126, 14.197], [4.279, 1.392, 16.484], [6.299, 2.985, 16.595], [6.456, 4.289, 14.092], [4.322, 5.738, 9.944], [4.264, 7.327, 11.935], [6.478, 8.625, 11.967], [6.45, 10.516, 9.884], [4.176, 5.89, 14.031], [4.304, 7.457, 16.4], [6.486, 9.23, 16.53], [6.43, 10.517, 14.063], [8.646, 12.366, 18.708], [8.626, 1.725, 20.851], [2.163, 3.239, 20.866], [2.181, 4.693, 18.666], [8.635, 12.405, 23.003], [8.631, 1.721, 25.161], [2.16, 3.259, 25.187], [2.163, 4.798, 23.016], [8.647, 6.181, 18.674], [8.633, 7.86, 20.76], [2.172, 9.38, 20.87], [2.179, 10.889, 18.708], [8.635, 6.339, 22.96], [8.637, 7.84, 25.158], [2.165, 9.362, 25.212], [2.155, 10.88, 23.044], [4.309, 12.424, 18.582], [4.326, 1.713, 20.79], [6.467, 3.243, 20.914], [6.461, 4.704, 18.738], [4.323, 12.393, 22.962], [4.319, 1.706, 25.144], [6.469, 3.243, 25.211], [6.474, 4.782, 23.055], [4.314, 6.22, 18.731], [4.322, 7.849, 20.832], [6.463, 9.395, 20.85], [6.458, 10.903, 18.687], [4.324, 6.316, 22.993], [4.318, 7.827, 25.163], [6.47, 9.355, 25.188], [6.482, 10.876, 23.03], [8.633, 12.409, 27.337], [8.63, 1.707, 29.519], [2.163, 3.232, 29.568], [2.157, 4.764, 27.384], [8.644, 12.432, 31.693], [8.669, 1.705, 33.86], [2.168, 3.264, 33.963], [2.173, 4.764, 31.747], [8.634, 6.306, 27.332], [8.633, 7.849, 29.498], [2.167, 9.365, 29.564], [2.169, 10.88, 27.383], [8.654, 6.302, 31.654], [8.661, 7.762, 33.85], [2.171, 9.303, 33.879], [2.16, 10.891, 31.745], [4.323, 12.41, 27.325], [4.326, 1.693, 29.512], [6.471, 3.233, 29.576], [6.478, 4.75, 27.393], [4.316, 12.43, 31.705], [4.291, 1.682, 33.9], [6.472, 3.164, 33.883], [6.471, 4.766, 31.746], [4.321, 6.299, 27.339], [4.325, 7.836, 29.507], [6.471, 9.378, 29.529], [6.468, 10.874, 27.349], [4.313, 6.302, 31.647], [4.312, 7.751, 33.831], [6.482, 9.225, 33.731], [6.481, 10.901, 31.696]]}, "run_times": ["r²SCAN+rVV10 relaxation of a strained layer in VASP, 2 runs (32 atoms): 977 to 2,533 s each on 16 vCPUs (AMD EPYC).", "r²SCAN and HSE06 levels of a strained layer in VASP, 2 runs (32 atoms): 1,336 to 2,471 s each on 16 vCPUs (AMD EPYC).", "r²SCAN levels of a strained layer, without and with spin–orbit coupling, in VASP, 2 runs (32 atoms): 556 to 1,294 s each on 16 vCPUs (AMD EPYC).", "r²SCAN relaxation of the superlattice in VASP (128 atoms): 4,548 s on 60 vCPUs (Intel Xeon)."]}